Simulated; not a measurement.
{"formula": "Cu2HgSiS4", "space_group": "Pmn2_1", "property": "Seebeck coefficient against doping and temperature", "of": {"carriers": "electrons"}, "method": {"name": "Boltzmann equation at a constant relaxation time, on r²SCAN's bands with spin–orbit coupling", "program": "The DFT code and BoltzTraP2 26.3.1", "known_error": "In our tests on 18 doped crystals with gaps under 1 eV in r²SCAN, it missed 76 measured coefficients by 24 μV/K in the median, and nine in ten by under 100."}, "notes": ["BoltzTraP2 interpolated the bands from 131 k-points that symmetry leaves distinct, and misses further points near the edges by about 1 meV.", "Each mass is that of one parabolic band with as many electrons and the same conductivity or Seebeck coefficient. Those are of the electrons alone, and count the undoped crystal's own among them.", "The values without an axis are for grains of all orientations side by side.", "While one sign of carrier conducts, the coefficient depends on how the relaxation time changes with energy, and not on its length. The second set of values has scattering in proportion to the density of states, which in doped crystals missed measurements by more, nearly always falling short, and sometimes had the wrong sign.", "Doping only moves the Fermi level in the static crystal's bands, which is crude at 10²¹ per cm³. Phonon drag and polarons are left out, and whether the crystal can be so doped or so heated isn't calculated.", "The remaining notes are on the crystal's structure and ground state.", "r²SCAN puts Cu's and Ag's filled d levels too high, so such a compound's gap is typically 0.6 to 1.1 eV too narrow, and can close."], "caution": "Some of these results are doubtful; see the notes after them.", "structure": {"cell": {"a": 7.611, "b": 6.447, "c": 6.267}, "sites": [["Cu", "4b", 0.2489, 0.1734, 0], ["Hg", "2a", 0, 0.3479, 0.4949], ["Si", "2a", 0, 0.6812, 0.0056], ["S", "2a", 0, 0.3575, 0.0894], ["S", "2a", 0, 0.7117, 0.6648], ["S", "4b", 0.2228, 0.8407, 0.1362]], "relaxed_in": "r²SCAN", "starting_structure": "a calculated one from the Materials Project"}, "values": {"net_doping_per_cm3": [1e+18, 1e+19, 1e+20, 1e+21], "seebeck_coefficient_microvolt_per_K": {"300 K": [-299, -128, -40, null], "600 K": [-397, -211, -82, null], "900 K": [-373, -275, -132, null]}, "seebeck_coefficient_with_scattering_by_density_of_states_microvolt_per_K": {"300 K": [-241, -80, -7, null], "600 K": [-330, -146, -20, null], "900 K": [-353, -195, -42, null]}, "seebeck_coefficient_by_axis_microvolt_per_K": {"a": {"300 K": [-303, -132, -45, null], "600 K": [-405, -219, -95, null], "900 K": [-378, -293, -158, null]}, "b": {"300 K": [-294, -123, -31, null], "600 K": [-387, -199, -63, null], "900 K": [-364, -252, -97, null]}, "c": {"300 K": [-298, -126, -37, null], "600 K": [-394, -207, -73, null], "900 K": [-371, -263, -110, null]}}, "conductivity_over_relaxation_time_1e18_per_ohm_m_s": {"300 K": [0.12, 1.1, 7.9, null], "600 K": [0.11, 1.0, 7.5, null], "900 K": [0.14, 0.88, 6.8, null]}, "conductivity_over_relaxation_time_by_axis_1e18_per_ohm_m_s": {"a": {"300 K": [0.15, 1.4, 11, null], "600 K": [0.14, 1.3, 11, null], "900 K": [0.19, 1.2, 10, null]}, "b": {"300 K": [0.082, 0.74, 4.3, null], "600 K": [0.068, 0.63, 4.0, null], "900 K": [0.082, 0.51, 3.4, null]}, "c": {"300 K": [0.13, 1.2, 8.1, null], "600 K": [0.11, 1.1, 7.6, null], "900 K": [0.14, 0.91, 6.6, null]}}, "undoped_seebeck_coefficient_microvolt_per_K": {"600 K": -445, "900 K": -307}, "undoped_seebeck_coefficient_with_scattering_by_density_of_states_microvolt_per_K": {"600 K": -608, "900 K": -398}, "undoped_seebeck_coefficient_by_axis_microvolt_per_K": {"a": {"600 K": -387, "900 K": -292}, "b": {"600 K": -491, "900 K": -319}, "c": {"600 K": -492, "900 K": -320}}, "undoped_conductivity_over_relaxation_time_1e18_per_ohm_m_s": {"600 K": 0.0043, "900 K": 0.087}, "undoped_conductivity_over_relaxation_time_by_axis_1e18_per_ohm_m_s": {"a": {"600 K": 0.0058, "900 K": 0.12}, "b": {"600 K": 0.0026, "900 K": 0.05}, "c": {"600 K": 0.0044, "900 K": 0.088}}, "undoped_carriers_of_each_sign_per_cm3": {"600 K": 3.4e+16, "900 K": 8.2e+17}, "fermi_level_above_the_conduction_band_bottom_eV": {"300 K": [-0.02, 0.06, 0.27, null], "600 K": [-0.11, 0.03, 0.25, null], "900 K": [-0.19, -0.03, 0.22, null]}, "conductivity_mass_in_electron_masses": {"300 K": [0.23, 0.25, 0.36, null], "600 K": [0.27, 0.28, 0.38, null], "900 K": [0.31, 0.32, 0.41, null]}, "seebeck_mass_in_electron_masses": {"300 K": [0.22, 0.23, 0.29, null], "600 K": [0.24, 0.24, 0.31, null], "900 K": [0.27, 0.28, 0.37, null]}, "highest_power_factor_over_relaxation_time_1e10_W_per_m_K2_s": {"300 K": 1.9, "600 K": 13, "900 K": 29}, "doping_at_that_power_factor_per_cm3": {"300 K": 4e+20, "600 K": 5e+20, "900 K": 7e+20}, "seebeck_coefficient_at_that_power_factor_microvolt_per_K": {"300 K": -31, "600 K": -75, "900 K": -104}, "with_a_coefficient_of_at_least_100_microvolt_per_K": {"highest_power_factor_over_relaxation_time_1e10_W_per_m_K2_s": {"300 K": 1.8, "600 K": 5.2}, "doping_at_that_power_factor_per_cm3": {"300 K": 9e+18, "600 K": 4e+19}, "seebeck_coefficient_at_that_power_factor_microvolt_per_K": {"300 K": -135, "600 K": -125}}, "gap_of_these_bands_eV": 0.73}, "ground_state": {"method": "r²SCAN", "program": "dft", "energy_above_hull_meV_per_atom": 0, "magnetic_order": "none"}, "notes_on_the_results": {"notes": ["The undoped crystal's own electrons and holes change the coefficient by 10 μV/K or more up to 10¹⁸ per cm³ at 900 K, and the second set's often at heavier doping and lower temperature too. Those values hang on the gap, and on giving electrons and holes the same relaxation time. r²SCAN usually makes a gap too narrow. HSE06 gives these bands a gap of 1.64 eV.", "The bands have a gap of 0.73 eV, against a gap of 0.74 eV without spin–orbit coupling.", "Within 0.3 eV of their bottom, the conduction bands have minima at Γ (one valley).", "The undoped values hang on the gap, and the coefficient above all on the assumption that electrons and holes have the same relaxation time. At 600 K they hold only for a perfect crystal, since a real one's defects can outnumber so few carriers. At 300 K the gap is too wide for the sums to give them.", "A null Seebeck coefficient at one doping is where the Fermi level would lie over 0.5 eV beyond the gap, which wasn't calculated.", "The highest power factor is sought among the dopings of 10¹⁷ to 10²¹ per cm³ that give the coefficient the carriers' own sign, and leave the Fermi level within 0.5 eV of the gap. At 300, 600 and 900 K it is still rising at one of those limits. At 300 and 600 K its coefficient is under 100 μV/K in size, so the carriers' own conduction of heat would leave a poor thermoelectric."]}, "run_times": {"this_property": ["r²SCAN+SOC single point with band energies, 4 runs (16 atoms, 72 k-points): from 46 s (bands at 4 k-points) to 2.6 min (bands at 76 k-points) on 16 vCPUs (AMD EPYC), summing to 6.7 min.", "BoltzTraP2, band interpolation and Boltzmann transport (16 atoms, 24 bands, 131 irreducible k-points): 10 s on 4 vCPUs (AMD EPYC).", "BoltzTraP2, band interpolation and search for valleys (16 atoms, 24 bands, 131 irreducible k-points): 6 s on 4 vCPUs (AMD EPYC).", "Together these used 1.8 vCPU-hours."]}}